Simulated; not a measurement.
{"formula": "SmRhZn", "space_group": "Pnma", "property": "Bader charges", "method": {"name": "r²SCAN, with Bader's analysis of the density", "program": "our DFT code", "known_error": "In our tests on ten compounds of lanthanides with 4f in the core, our DFT code's charge on the lanthanide was 0.03 to 0.08 e higher than VASP's, and no other element's differed by more."}, "notes": ["A Bader charge is not an oxidation state: in a salt it's usually smaller, and in an alloy it also counts how the atoms share the space.", "Our own script averages the atoms' charges, and gives any maximum of the density on a bond between two like atoms of a non-metal or metalloid to those atoms.", "Electrons between the atoms, as in an electride, count as an atom's unless the density has a maximum there.", "The remaining notes are on the crystal's structure and ground state.", "Sm is calculated as trivalent, with its 4f electrons held in the core, so their moment and levels are left out. Its PAW file is pslibrary's, regenerated with an added f projector that was set by agreement with VASP."], "structure": {"cell": {"a": 7.015, "b": 4.064, "c": 8.121}, "sites": [["Sm", "4c", 0.0373, 0.25, 0.1868], ["Rh", "4c", 0.2594, 0.25, 0.8803], ["Zn", "4c", 0.1373, 0.25, 0.5638]], "relaxed_in": "r²SCAN", "starting_structure": "a calculated one from the Materials Project"}, "values": {"mean_charges_e": {"Sm": 1.45, "Rh": -1.36, "Zn": -0.09}, "mean_basin_volumes_Å3": {"Sm": 18.4, "Rh": 23.5, "Zn": 16.0}}, "ground_state": {"method": "r²SCAN", "program": "our DFT code", "energy_above_hull_meV_per_atom": 0, "magnetic_order_without_4f_moments": "none"}, "run_times": {"this_property": ["Our DFT code, r²SCAN single point with Bader charges (12 atoms, 360 k-points): 56 s on 4 vCPUs (AMD EPYC)."]}}